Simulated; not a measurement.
{"formula": "Nb6MoCr", "space_group": "I4/mmm", "property": "electric field gradients and quadrupole couplings", "method": {"name": "r²SCAN", "program": "dft", "known_error": "In our tests on 74 crystals, none a known magnet or with a U, 83 quadrupole couplings lay typically 10% from the measured ones, but small ones can be far off, and in four salts with nearly degenerate d orbitals Fe's Mössbauer splittings were mostly 1.6 to 3 times too large."}, "notes": ["The gradients are for atoms at rest. Vzz is the tensor's principal value of largest size. A coupling is the size of eQVzz/h, for the isotope's tabulated quadrupole moment Q (Stone, IAEA, INDC(NDS)-0833, 2021). A site's number counts its element's sites in the structure's order.", "The gradients are those of the magnetic state, whose order, uneven filling of the orbitals or slight distortion can give a site a gradient or an asymmetry that the structure's symmetry forbids. Where it makes a site's atoms differ, the largest is given. An NQR line leaves out the hyperfine field of that order, which would split it.", "The remaining notes are on the crystal's structure and ground state.", "r²SCAN puts the magnetic metals Cr, Fe and Co too low in energy beside many of their compounds, so one that has been made can seem unstable, most of all where that element is among its competing phases.", "r²SCAN can give a metal moments that are too large, or that the real one lacks, and can choose the wrong order."], "caution": "Some of these results are doubtful; see the notes after them.", "structure": {"cell": {"a": 4.568, "c": 13.054}, "sites": [["Nb", "4e", 0, 0, 0.2514], ["Nb", "8g", 0, 0.5, 0.1202], ["Mo", "2a", 0, 0, 0], ["Cr", "2b", 0, 0, 0.5]], "relaxed_in": "r²SCAN", "starting_structure": "a calculated one from the Alexandria database"}, "values": {"sites": {"Nb1": {"Vzz_1e21_V_per_m2": 0.52, "asymmetry": 0.0, "Vzz_axis": "along c", "isotope": "93Nb", "quadrupole_coupling_size_MHz": 4.03, "highest_NQR_line_MHz": 0.672}, "Nb2": {"Vzz_1e21_V_per_m2": -0.84, "asymmetry": 0.3, "Vzz_axis": "at right angles to c", "isotope": "93Nb", "quadrupole_coupling_size_MHz": 6.47, "highest_NQR_line_MHz": 1.07}, "Mo": {"Vzz_1e21_V_per_m2": -3.21, "asymmetry": 0.0, "isotope": "95Mo", "quadrupole_coupling_size_MHz": 1.71, "highest_NQR_line_MHz": 0.513}, "Cr": {"Vzz_1e21_V_per_m2": 0.41, "asymmetry": 0.0, "isotope": "53Cr", "quadrupole_coupling_size_MHz": 1.48, "highest_NQR_line_MHz": 0.741}}}, "ground_state": {"method": "r²SCAN", "program": "dft", "energy_above_hull_meV_per_atom": 69, "magnetic_order": "ferromagnetic"}, "notes_on_the_results": {"notes": ["At Nb2, a coarser mesh of k-points changes the gradient by 8%.", "By Löwdin's projections, Nb1's d orbitals hold 4.38 electrons, and dxy + dx²−y² − (dxz + dyz)/2 − dz² is +0.01, with z along the axis of Vzz; Nb2's d orbitals hold 4.31 electrons, and dxy + dx²−y² − (dxz + dyz)/2 − dz² is 0.00, with z along the axis of Vzz. These counts move charge from anions to cations, so they compare only between sites with like neighbours, and to about 0.03 electron. A positive imbalance makes Vzz more positive, but uneven p orbitals, which aren't counted, often outweigh it.", "At Mo and Cr, a coarser mesh of k-points may change the gradient by up to a quarter, or by 0.04 × 10²¹ V/m² where it is small."]}, "run_times": {"this_property": ["r²SCAN single point with electric field gradients, 2 runs (8 atoms, spin-polarised): 30 s (3,087 k-points) and 54 s (1,600 k-points) on 16 vCPUs.", "r²SCAN single point (8 atoms, 800 k-points, spin-polarised): 1.8 min on 4 vCPUs (Intel Xeon).", "Together these used 30 vCPU-minutes."]}}